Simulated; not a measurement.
{"formula": "Y5ScSe6", "space_group": "C2/m", "property": "optical response and colour of a metal", "method": {"name": "r²SCAN", "program": "dft", "known_error": "In our tests on 21 metals, its reflectance near 633 nm missed the measured one by 4 percentage points in the median, but by 19 to 28 in copper, TiN and AuAl₂, and in an earlier test by 38 in VN."}, "notes": ["The spectrum is that of independent particles, without local fields or spin–orbit coupling. The free electrons' damping isn't calculated, but taken as 0.1 eV. The transitions between bands are smeared by 0.1 eV, and their lifetimes, which would smooth peaks and dips, are left out.", "A reflectance is a flat surface's at normal incidence, and the colour is that of its mirror reflection in daylight. They and ε are means over polarisations. The film is free-standing and has that mean ε, and the sunlight is AM1.5G. The sphere is far smaller than the wavelength, and a value for a range is a mean over photon energy. The dip is the lowest clear local minimum from 390 to 750 nm, and its place is only rough.", "The lowest plasmon is taken as the first energy at which ε₁ rises through zero with an ε₂ under 2, or under 5 if that zero is sharp. The strongest peak of energy loss can lie far higher."], "values": {"unscreened_plasma_energy_of_free_electrons_eV": 5.61, "least_unscreened_plasma_energy_over_polarisations_eV": 5.44, "polarisation_of_plasmon_and_onset": "none, as they are those of the mean ε", "lowest_plasmon_eV": 2.74, "interband_onset_eV": null, "width_of_clear_window_above_plasmon_eV": 0.0, "reflectance_percent": {"450 nm": 17, "550 nm": 56, "633 nm": 72, "650 nm": 75}, "permittivity_at_633_nm": {"ε1": -5.1, "ε2": 2.5}, "dip_in_reflectance": {"wavelength_nm": 400, "reflectance_percent": 5}, "interband_ε2": {"0.5 eV": 10, "0.75 eV": 4.1, "1 eV": 2.9, "1.25 eV": 2.5, "1.5 eV": 2.4, "2 eV": 2.0, "3 eV": 1.2, "5 eV": 6.3}, "plasmonic_quality_−ε1/ε2_at_633_nm": 2.1, "colour_CIELAB": {"L*": 80, "a*": 0, "b*": 47, "C*": 47}, "sunlight_absorbed_by_an_opaque_piece_percent": 31, "daylight_through_a_10_nm_film_percent": 76, "width_of_hyperbolic_range_eV": 0.0, "absorption_of_a_small_sphere_in_water_um2_per_um3": {"400 to 700 nm": 53, "700 to 1350 nm": 5.6}, "mean_interband_ε2_from_800_to_2500_nm": 3.7}, "structure": {"cell": {"a": 6.986, "b": 12.141, "c": 7.005, "beta": 109.59}, "sites": [["Y", "2a", 0, 0, 0], ["Y", "4g", 0, 0.3284, 0], ["Y", "4h", 0, 0.1666, 0.5], ["Sc", "2d", 0, 0.5, 0.5], ["Se", "4i", 0.2584, 0, 0.7478], ["Se", "8j", 0.2431, 0.338, 0.7433]], "relaxed_in": "r²SCAN", "starting_structure": "a calculated one from the Alexandria database"}, "ground_state": {"method": "r²SCAN", "program": "dft", "energy_above_hull_meV_per_atom": 13, "magnetic_order": "none"}, "notes_on_the_results": {"notes": ["The free electrons' plasma energy is 5.61 eV (5.8 at 48° from a, 5.6 at 28° from c and 5.4 along b). With the transitions between bands, the lowest plasmon lies at 2.74 eV, where the mean ε₁ rises through zero and ε₂, with the free electrons' part, is 1.5.", "The mean ε₂ of the transitions between bands is already over 1 at 0.3 eV, the lowest energy that is looked at, so no onset is given. But it falls under 1 higher up. Counting only energies below 5 eV, it stays there longest from 3.20 eV, and that stretch ends at 3.65 eV. It is over 1 at the plasmon, so no clear window, in which it would stay under 1, opens there.", "Between 0.5 and 5 eV, a small sphere of it in water absorbs with its most prominent peak at 2.17 eV, where its cross-section for each volume is 103 μm² per μm³ and ε is −3.3 + 2.2i. The sphere's plasmon needs ε₁ near −3.5 and a small ε₂.", "From 7.54 eV to 7.63 eV, ε₁ is negative for one polarisation and positive for another. But to count as hyperbolic it has to be larger in size than ε₂ in both, and no such range is 0.05 eV wide. Within that stretch it comes nearest at 7.56 eV, where ε is −0.15 + 7.8i along b and 0.14 + 7.6i at 19° from c."]}, "run_times": {"this_property": ["r²SCAN single point with independent-particle optics (12 atoms, 240 k-points, 120-point k-mesh for the optics, 192 bands, k·p interpolation between the k-points): 67 s on 16 vCPUs (AMD EPYC)."]}}